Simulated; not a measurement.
{"formula": "InAs", "space_group": "F-43m", "property": "a dopant's or impurity's charge states, levels and formation energy", "of": {"defect": "interstitial Cu"}, "series": ["Guests between the atoms in InAs (F-43m)", "Cu between the atoms in different crystals"], "results": {"r²SCAN+rVV10": {"method": {"name": "r²SCAN+rVV10 supercell at one k-point, searched from several starting structures in PBEsol, corrected for its size, and set against HSE06's band edges, with the energies of the states that are stable or nearly so from a larger supercell of 128 atoms at four k-points", "program": "VASP 6.6.1 for the supercells and the alignment of the band edges, and our DFT code for the host's permittivities, gap in HSE06 and competing phases, with our own scripts for the search, the relaxations and the size correction", "known_error": "As it's run here, against 10 measured levels of interstitials (all in Si or Ge), this method was 0.08 eV off on average, or 7% of the gap (18% at worst), where guessing mid-gap is 27% off. Any that it didn't find in the gap (2) count as at its edge. That passed our mark. For impurities of all sorts it missed our pass mark in Ge, since it lacked over a fifth of the levels and it often mistook the change from one guest to another: 29 levels were 24% of the gap off on average, and mostly too high. The tests of the method as it's run here weren't blind: the calculation, and our rules for which values count, were refined after results on those cases had been seen, though nothing was fitted to them. Formation energies were checked only for 8 interstitial 3d metals in Si, and were 0.43 eV (16%) from measured ones on average, and mostly too low.", "formation_energies": "They are VASP's, all lowered by 0.01 eV, which is our DFT code's difference from it on single points at a charge of +1, each with its own elements. That is because VASP's PAW files here are lighter."}, "values": {"host_band_gap_in_HSE06_eV": 0.43, "stable_charges": [1, 0], "transition_levels": [{"charges": "+1/0", "rests_on": "a hydrogen-like model with r²SCAN's band mass", "above_valence_band_eV": 0.42, "below_conduction_band_eV": 0.0, "kind": "shallow donor"}], "formation_energy_with_fermi_level_at_valence_band_top_eV": {"+1": 0.62, "0": 1.05}, "formation_energy_with_fermi_level_in_mid_gap_eV": 0.84, "growth_for_these_energies": {"favours_the_defect": "most", "chemical_potentials_from_elements_at_0_K_eV": {"Cu": 0.0}, "in_equilibrium_with": ["elemental Cu"]}, "further_charges_may_be_stable": true}, "bader_charges": {"method": "Bader's partition of r²SCAN+rVV10's density in our DFT code, on VASP's structures and spins, in units of e. They are usually much smaller than formal charges.", "by_the_cell's_charge": {"+1": {"guest": 0.2, "nearest_neighbours": [{"element": "In", "count": 3, "mean_charge": 0.83, "in_the_perfect_crystal": 0.84}, {"element": "As", "count": 3, "mean_charge": -0.85, "in_the_perfect_crystal": -0.84}]}}}, "second_code": {"method": "Our DFT code repeated the stable states in r²SCAN+rVV10 as single points on VASP's structures and spins, with its own PAW files and its own energies of the elements. It then searched each for a lower electronic state, with the spin free and the atoms held. The structures, the band edges, any change in a larger supercell and any hydrogen-like estimate are taken from the first calculation, so those aren't checked.", "formation_energy_from_the_elements_in_mid_gap": {"VASP_eV": 0.85, "dft_eV": 0.84, "difference_as_percent": -1.8}, "search_by_charge": {"+1": "It found no state more than 0.05 eV lower."}}}, "HSE06": {"method": {"name": "HSE06 supercell at one k-point, with the atoms relaxed from where r²SCAN+rVV10 left them after a search in PBEsol, and corrected for its size, with r²SCAN+rVV10's changes of energy in a larger supercell of 128 atoms at four k-points", "program": "Our DFT code, after the semilocal runs in VASP 6.6.1, with our own scripts for the search, the relaxations and the size correction", "known_error": "As it's run here, against 9 measured levels of interstitials (all in Si or Ge), this method was 0.13 eV off on average, or 12% of the gap (28% at worst), where guessing mid-gap is 26% off. Any that it didn't find in the gap (2) count as at its edge. That missed our pass mark, since it lacked over a fifth of the levels. It gave no value for 1 more. For impurities of all sorts it missed our pass mark in Ge, since it lacked over a fifth of the levels and it often mistook the change from one guest to another: 30 levels were 24% of the gap off on average, and mostly too high. The tests of the method as it's run here weren't blind: the calculation, and our rules for which values count, were refined after results on those cases had been seen, though nothing was fitted to them."}, "values": {"host_band_gap_eV": 0.43, "stable_charges": [1, 0], "transition_levels": [{"charges": "+1/0", "rests_on": "a hydrogen-like model with r²SCAN's band mass", "above_valence_band_eV": 0.43, "below_conduction_band_eV": 0.0, "kind": "shallow donor"}]}}, "DD-RSH-CAM": {"method": {"name": "DD-RSH-CAM supercell at one k-point, with the atoms relaxed from where r²SCAN+rVV10 left them after a search in PBEsol, and corrected for its size, with r²SCAN+rVV10's changes of energy in a larger supercell of 128 atoms at four k-points", "program": "Our DFT code, after the semilocal runs in VASP 6.6.1, with our own scripts for the search, the relaxations and the size correction", "known_error": "As it's run here, against 9 measured levels of interstitials (all in Si or Ge), this method was 0.23 eV off on average, or 20% of the gap (54% at worst), and mostly too high, where guessing mid-gap is 26% off. Any that it didn't find in the gap (2) count as at its edge. That missed our pass mark, since it lacked over a fifth of the levels. It gave no value for 1 more. For impurities of all sorts it missed our pass mark in Ge, since it lacked over a fifth of the levels and it often mistook the change from one guest to another: 30 levels were 23% of the gap off on average, and mostly too high. The tests of the method as it's run here weren't blind: the calculation, and our rules for which values count, were refined after results on those cases had been seen, though nothing was fitted to them."}, "values": {"host_band_gap_eV": 0.53, "stable_charges": [1, 0], "transition_levels": [{"charges": "+1/0", "rests_on": "a hydrogen-like model with r²SCAN's band mass", "above_valence_band_eV": 0.53, "below_conduction_band_eV": 0.0, "kind": "shallow donor"}]}}}, "agreement": "The functionals r²SCAN+rVV10, HSE06 and DD-RSH-CAM agree that this defect can turn positive (a donor level), and that it is stable at a charge of +1 and 0. A level counts here however deep it is, and needn't dope the crystal. Further charges may be stable in r²SCAN+rVV10. The one level that can be compared is (+1/0): r²SCAN+rVV10, HSE06 and DD-RSH-CAM make it shallow by the same hydrogen-like model, and differ by 2% of the gap. These results aren't independent: the hybrids start from r²SCAN+rVV10's structures and spins, or from each other's, and try no other charge, and r²SCAN+rVV10 takes HSE06's band edges.", "formation_energy_from_the_elements_in_mid_gap": {"about": "The guest comes from its element at 0 K, and any atom that it replaces returns to its own, so no compound limits their chemical potentials. The Fermi level is in the middle of HSE06's gap, and each method has its own lowest charge there. The elements have r²SCAN's structures and magnetic orders in each method, but for weak moments and moves worth under 0.05 eV, and any change that r²SCAN found in a larger supercell is added in each. Unless it's noted otherwise, the r²SCAN and rev-vdW-DF2 values are VASP's, shifted by our DFT code's difference from it on single points in r²SCAN. The HSE06 value comes from the same code and supercells as its levels, with no dispersion forces. The rev-vdW-DF2 value comes from single points in VASP on r²SCAN's structures and spins, at each charge within 0.5 eV of the lowest in r²SCAN. HSE06's and rev-vdW-DF2's formation energies haven't been checked against measurements.", "r²SCAN+rVV10": {"program": "VASP, shifted towards our DFT code", "charge": 1, "energy_eV": 0.84}, "HSE06": {"program": "our DFT code", "charge": 1, "energy_eV": 0.58, "by_charge_with_fermi_level_at_valence_band_top_eV": {"+1": 0.37}}, "rev-vdW-DF2": {"program": "VASP, shifted towards our DFT code", "charge": 1, "energy_eV": 0.82}, "agreement": {"on_the_sign": "they agree", "spread_eV": 0.26, "spread_as_percent_of_the_mean_size": 35}}, "explaining_quantities": {"about": "These are for the first supercell, and the charges that came out stable, except those whose energy is only an estimate. Each functional relaxes from the last one's structure, and stops once it's predicted to gain under 8 meV more (16 in r²SCAN, after its first step), so distances may be a few hundredths of an Å off its own minimum, or still the last one's. One k-point can split bonds that should be equal, by as much as 6% for a soft centre in a narrow gap, and so a splitting of that size doesn't show a real distortion. A guest's move off its site may be false too. Orbitals are Kohn–Sham ones at the supercell's one k-point, which misses the band edges, and count from that functional's own valence-band top with no correction for the cell's charge, so they aren't transition levels. The nearest atoms needn't all be bonded.", "host_band_edges_on_r²SCAN+rVV10's_structure_with_the_mean_potentials_aligned": {"r²SCAN+rVV10": {"valence_band_top_eV": 0.0, "conduction_band_bottom_eV": 0.13}, "HSE06": {"valence_band_top_eV": -0.16, "conduction_band_bottom_eV": 0.26}}, "host_static_permittivity_in_HSE06_principal_values": [14.7, 14.7, 14.7], "r²SCAN+rVV10": {"moments_and_shares": "within VASP's atomic spheres", "by_charge": {"+1": {"no_atom_moved_in_this_functional": true, "nearest_atoms_Å": {"As": [2.46, 2.47, 2.48], "In": [2.74, 2.76, 2.78]}, "largest_move_of_a_host_atom_Å": 0.14, "the_cell's_moment_μB": 0, "highest_filled_orbital": {"eV": -0.1, "percent_on_the_guest": 3}, "lowest_empty_orbital": {"eV": 1.49, "percent_on_the_guest": 3}}}}, "HSE06": {"moments_and_shares": "Hirshfeld's and Voronoi's, in our DFT code", "by_charge": {"+1": {"nearest_atoms_Å": {"As": [2.47, 2.48, 2.49], "In": [2.75, 2.76, 2.78]}, "largest_move_of_a_host_atom_Å": 0.14, "the_cell's_moment_μB": 0, "highest_filled_orbital": {"eV": -0.17, "percent_on_the_guest": 1}, "lowest_empty_orbital": {"eV": 1.89, "percent_on_the_guest": 3}}}}, "DD-RSH-CAM": {"moments_and_shares": "Hirshfeld's and Voronoi's, in our DFT code", "by_charge": {"+1": {"nearest_atoms_Å": {"As": [2.5, 2.51, 2.52], "In": [2.79, 2.79, 2.8]}, "largest_move_of_a_host_atom_Å": 0.14, "the_cell's_moment_μB": 0, "highest_filled_orbital": {"eV": -0.17, "percent_on_the_guest": 1}, "lowest_empty_orbital": {"eV": 1.97, "percent_on_the_guest": 4}}}}}, "structure": {"host": {"relaxed_in": "r²SCAN+rVV10", "relaxed_by": "our DFT code", "cell": {"a": 6.082}, "sites": [["In", "4a", 0, 0, 0], ["As", "4c", 0.25, 0.25, 0.25]], "starting_structure": "a measured one from the Crystallography Open Database"}, "defect_in_r²SCAN+rVV10": {"supercell_vectors_Å": [[9.123, 0.0, -9.123], [0.0, 9.123, -9.123], [9.123, 9.123, 0.0]], "the_16_nearest_atoms_from_the_guest_by_charge_Å": {"+1": [["As", 0.99, 2.02, -0.99], ["As", -2.04, -1.02, -0.96], ["As", 0.99, -1.0, 2.05], ["In", -0.55, 0.52, -2.63], ["In", 2.65, 0.54, 0.55], ["In", -0.53, -2.67, 0.57], ["As", -2.05, 2.03, 2.06], ["In", -0.54, 3.56, 0.54], ["In", -3.58, 0.51, 0.55], ["In", -0.52, 0.53, 3.59], ["As", 1.0, -1.03, -4.05], ["As", 4.07, -1.02, -1.0], ["In", 2.5, -2.51, -2.48], ["As", 1.01, -4.09, -0.99], ["As", -2.09, 2.07, -4.05], ["As", 4.06, 2.07, 2.09]]}}}, "notes": {"on all the methods": ["Charges from +3 to −1 were calculated, in a supercell of 54 atoms whose images lie 12.9 Å apart. There, at one mean-value k-point, away from Γ, VASP relaxed 19 defect structures with PBEsol, and then, with r²SCAN+rVV10, the best at each charge that the defect held. A relaxation stops, often at its first step in the second functional, once it is predicted to gain under 4 meV more in the first or 8 meV in the second (16 after its first step), and that gain is counted. One that runs out of steps may have up to 50 meV left. The size correction (after Kumagai and Oba) uses a static permittivity of 14.7, from our DFT code's perturbation theory with HSE06. Of the structures in PBEsol, 4 began from random places, at a charge of +1. Where PBEsol left other forms near the best there, the lowest few were relaxed in r²SCAN+rVV10 too. Last, one in PBEsol began from the best structure of a nearby charge. That stage found no clearly lower state that is counted. Since the first supercell's size can decide between close structures, one more of them, at a charge of +1, was relaxed in r²SCAN+rVV10 in a larger one too. No clearly lower state came of that.", "Only its likeliest places and some random ones were calculated, so a lower one may have been missed.", "A guest that takes a host atom's site, and leaves that atom between the others, can count as this defect too, but the search often misses such forms. The values aren't compared with those of the two as separate defects, which may cost less.", "With so narrow a gap in r²SCAN the bands are far from parabolic, so the band mass is rough, and so is a shallow level's depth.", "Only the nearest neighbours are listed, so longer bonds may be left out.", "Every value leaves out spin–orbit coupling, which in r²SCAN+rVV10 narrows the host's gap by 0.11 eV (80%).", "The host was relaxed with its symmetry kept. On a coarser k-mesh that both codes took, VASP's gap with the supercell's PAW files differs from our DFT code's in HSE06 by −0.006 eV (−1.5%), and in DD-RSH-CAM by −0.042 eV (−7.8%). The conduction-band bottom is set by our DFT code's gap, so depths below it from VASP's cells would change by as much against VASP's own.", "DD-RSH-CAM's share of exact exchange comes from the electronic permittivity in HSE06, since r²SCAN nearly closes the gap, and wasn't made self-consistent. Fitted to the screening in the random-phase approximation on r²SCAN's bands, its inverse range is 1.17 Å⁻¹.", "Spin–orbit coupling closes the host's gap in r²SCAN, or nearly does, and may invert its bands, so that gap's change may understate how far the edges move.", "The search can still miss a lower structure. In 91 settled defects of a random sample, twelve further random starting structures at each charge that they held lowered the least energy at some Fermi level by over 0.1 eV in 11, in r²SCAN's first supercell. The median of those falls was 0.4 eV (17% of the gap), and the largest 1.9 eV. Counting unstable charges too, 27 of 424 states fell by over 0.1 eV. This record's values include no such further random structures.", "To scale any error here, 0.1 eV is 23% of this crystal's gap in HSE06. The tests and other runs of ours that the methods' notes cite mostly used earlier builds of the programs."], "on r²SCAN+rVV10": ["At a charge of −1, HSE06's search found another spin lower, by up to 0.28 eV. That may not have been run or counted in r²SCAN, so its energy there may be too high, and a level wrong or missing.", "Aligned by the mean electrostatic potential, HSE06's valence-band top lies 0.16 eV below r²SCAN+rVV10's, and its conduction-band bottom 0.14 eV above r²SCAN+rVV10's, whose gap is 0.13 eV with the supercell's settings. Unless it is said below, a deep level stays put while those edges move, so its depth changes by that edge's shift.", "With r²SCAN+rVV10, VASP also relaxed the states that are stable or nearly so in a larger supercell, of 128 atoms whose images lie 17.2 Å apart, and corrected them likewise. That changed their energies by +0.04 eV at +1. In that cell they and the perfect crystal were last relaxed with four k-points in place of one, which by itself changed their energies by up to 0.02 eV. The results include those changes, while the structures are the first cell's. Any other charge takes the change of the nearest one that was repeated. Counting from the valence-band top, the first cell alone gave (+1/0) shallow, under 0.01 eV from the conduction-band bottom by a hydrogen-like model.", "The level (+1/0) is shallow: no deeper state of its electron was found by a search that began in PBEsol, and a hydrogen-like model with a calculated band mass of 0.046 free-electron masses binds it by under 0.01 eV.", "At a charge of +1, it has 3 As at 2.47 Å and 3 In at 2.74 to 2.78 Å.", "Where Cu has a partly filled d or f shell, its levels are less sure, since r²SCAN misplaces such a shell.", "With the Fermi level at the valence-band top, the formation energy is 4.33 eV at a charge of −1. By these runs that charge is never stable, and in a larger cell the defect may not keep it.", "The chemical potentials rest on energies at 0 K in r²SCAN+rVV10, by our DFT code, of the elements, the host and any competing phases, each relaxed within its symmetry and searched for lower magnetic states in small cells. Those phases were picked from lists of known and predicted crystals by earlier calculations and learned potentials' estimates, so one may have been missed. Unmeasured cells that seem to be only the host with a little of the guest weren't counted."], "on HSE06": ["Our DFT code then relaxed the perfect cell and four of the defect's structures in HSE06, on the same lattice but without dispersion forces. The perfect cell's atoms hardly moved. The valence-band top is the perfect cell's highest level, moved by HSE06's step from its k-point to the true top, and the gap of 0.4 eV is HSE06's by our DFT code.", "At each structure's end our DFT code searched for a lower electronic state, with the net spin free. The atoms were held in that search, so it can miss a state that is lower only once they have moved. At a charge of −1 the state that counts is that search's, with no net spin, and lies 0.28 eV below the state with two unpaired electrons from which the search began, which is part of its gain on relaxing.", "With r²SCAN+rVV10, VASP also relaxed the states that are stable or nearly so in a larger supercell, of 128 atoms whose images lie 17.2 Å apart, and corrected them likewise. That changed their energies by +0.04 eV at +1. In that cell they and the perfect crystal were last relaxed with four k-points in place of one, which by itself changed their energies by up to 0.02 eV. HSE06 wasn't run in that cell, and its energies at those charges are given the same changes. Any other charge takes the change of the nearest one that was repeated.", "As the Fermi level rises through the gap, the defect's charge goes from +1 to 0. (+1/0) is shallow: no deeper state of its electron was found, and a hydrogen-like model with a calculated band mass of 0.046 free-electron masses binds it by under 0.01 eV. No negative state was found to be stable in the gap.", "Counting from the valence-band top, the study from r²SCAN+rVV10's energies, in the same gap, has (+1/0) shallow, under 0.01 eV from the conduction-band bottom by a hydrogen-like model.", "At a charge of +1, it has 3 As at 2.48 Å and 3 In at 2.75 to 2.78 Å.", "The defect's own relaxation in HSE06 gained 0.01 eV at +1, 0.01 eV at 0 and 0.31 eV at −1.", "Where Cu has a partly filled d or f shell, its levels are less sure, since its starting structures and spins come from semilocal functionals, and a hybrid too can misplace such a shell.", "A shallow level's depth isn't the hybrid's own, since the model takes the mass and permittivity that the study in r²SCAN used."], "on DD-RSH-CAM": ["Our DFT code then relaxed the perfect cell and four of the defect's structures in DD-RSH-CAM, on the same lattice but without dispersion forces. The perfect cell's atoms hardly moved. The valence-band top is the perfect cell's highest level, moved by DD-RSH-CAM's step from its k-point to the true top, and the gap of 0.5 eV is DD-RSH-CAM's by our DFT code. DD-RSH-CAM's share of exact exchange falls from 100% at short range to 8% at long range, which is the inverse of the crystal's electronic permittivity, and is half way between at 0.4 Å.", "At each structure's end our DFT code searched for a lower electronic state, with the net spin free. The atoms were held in that search, so it can miss a state that is lower only once they have moved. At a charge of −1 the state that counts is that search's, with no net spin, and lies 0.18 eV below the state with two unpaired electrons from which the search began, which is part of its gain on relaxing.", "With r²SCAN+rVV10, VASP also relaxed the states that are stable or nearly so in a larger supercell, of 128 atoms whose images lie 17.2 Å apart, and corrected them likewise. That changed their energies by +0.04 eV at +1. In that cell they and the perfect crystal were last relaxed with four k-points in place of one, which by itself changed their energies by up to 0.02 eV. DD-RSH-CAM wasn't run in that cell, and its energies at those charges are given the same changes. Any other charge takes the change of the nearest one that was repeated.", "As the Fermi level rises through the gap, the defect's charge goes from +1 to 0. (+1/0) is shallow: no deeper state of its electron was found, and a hydrogen-like model with a calculated band mass of 0.046 free-electron masses binds it by under 0.01 eV. No negative state was found to be stable in the gap.", "Counting from the valence-band top, the study from r²SCAN+rVV10's energies, in HSE06's gap of 0.4 eV, has (+1/0) shallow, under 0.01 eV from the conduction-band bottom by a hydrogen-like model.", "At a charge of +1, it has 3 As at 2.51 Å and 3 In at 2.79 Å.", "The defect's own relaxation in DD-RSH-CAM gained 0.04 eV at +1, 0.01 eV at 0 and 0.24 eV at −1.", "Where Cu has a partly filled d or f shell, its levels are less sure, since its starting structures and spins come from semilocal functionals, and a hybrid too can misplace such a shell.", "A shallow level's depth isn't the hybrid's own, since the model takes the mass and permittivity that the study in r²SCAN used."]}, "run_times": ["HSE06 single point, with a search for lower states, in our DFT code (54 atoms): 13 s on one H200.", "HSE06 relaxation, with a search for lower states, in our DFT code, 5 runs (54 to 55 atoms): 10 to 46 s each on one H200.", "HSE06 band edges of the host in our DFT code (2 atoms): 17 s on 16 vCPUs (Intel Xeon).", "DD-RSH-CAM single point, with a search for lower states, in our DFT code (54 atoms): 30 s on one H200.", "DD-RSH-CAM relaxation, with a search for lower states, in our DFT code, 5 runs (54 to 55 atoms): 12 to 61 s each on one H200.", "DD-RSH-CAM band edges of the host in our DFT code (2 atoms): 13 s on 16 vCPUs (AMD EPYC).", "HSE06 single point of a reference in our DFT code (1 atoms): 14 s on 8 vCPUs (AMD EPYC).", "r²SCAN+rVV10 single point, with a search for lower states, in our DFT code, 2 runs (54 to 55 atoms): 45 to 139 s each on 8 vCPUs (AMD EPYC, Intel Xeon).", "r²SCAN+rVV10 single point of a reference in our DFT code (1 atoms): 3 s on 8 vCPUs (AMD EPYC)."]}